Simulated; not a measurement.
{"formula": "YSnGe", "space_group": "Cmcm", "property": "optical response and colour of a metal", "method": {"name": "r²SCAN", "program": "dft", "known_error": "In our tests on 21 metals, its reflectance near 633 nm missed the measured one by 4 percentage points in the median, but by 19 to 28 in copper, TiN and AuAl₂, and in an earlier test by 38 in VN."}, "notes": ["The spectrum is that of independent particles, without local fields or spin–orbit coupling. The free electrons' damping isn't calculated, but taken as 0.1 eV. The transitions between bands are smeared by 0.1 eV, and their lifetimes, which would smooth peaks and dips, are left out.", "A reflectance is a flat surface's at normal incidence, and the colour is that of its mirror reflection in daylight. They and ε are means over polarisations. The film is free-standing and has that mean ε, and the sunlight is AM1.5G. The sphere is far smaller than the wavelength, and a value for a range is a mean over photon energy. The dip is the lowest clear local minimum from 390 to 750 nm, and its place is only rough.", "The lowest plasmon is taken as the first energy at which ε₁ rises through zero with an ε₂ under 2, or under 5 if that zero is sharp. The strongest peak of energy loss can lie far higher. Over 8 eV ε₁ often grazes zero, so the plasmon can be many eV wide, and another zero could have counted. Its energy hasn't been tested against measurement."], "values": {"unscreened_plasma_energy_of_free_electrons_eV": 5.25, "least_unscreened_plasma_energy_over_polarisations_eV": 3.23, "polarisation_of_plasmon_and_onset": "along c", "lowest_plasmon_eV": 14.71, "interband_onset_eV": null, "reflectance_percent": {"450 nm": 47, "550 nm": 50, "633 nm": 55, "650 nm": 55}, "permittivity_at_633_nm": {"ε1": -1.9, "ε2": 17}, "dip_in_reflectance": {"wavelength_nm": 460, "reflectance_percent": 47}, "interband_ε2": {"0.5 eV": 56, "0.75 eV": 35, "1 eV": 23, "1.25 eV": 22, "1.5 eV": 19, "2 eV": 16, "3 eV": 17, "5 eV": 9.1}, "plasmonic_quality_−ε1/ε2_at_633_nm": 0.11, "colour_CIELAB": {"L*": 76, "a*": 2, "b*": 3, "C*": 3}, "sunlight_absorbed_by_an_opaque_piece_percent": 41, "daylight_through_a_10_nm_film_percent": 28, "width_of_hyperbolic_range_eV": 0.0, "absorption_of_a_small_sphere_in_water_um2_per_um3": {"400 to 700 nm": 15, "700 to 1350 nm": 5.7}, "mean_interband_ε2_from_800_to_2500_nm": 28}, "structure": {"cell": {"a": 4.244, "b": 16.739, "c": 4.034}, "sites": [["Y", "4c", 0, 0.096, 0.25], ["Sn", "4c", 0, 0.7439, 0.25], ["Ge", "4c", 0, 0.4504, 0.25]], "relaxed_in": "r²SCAN", "starting_structure": "a calculated one from the Materials Project"}, "ground_state": {"method": "r²SCAN", "program": "dft", "energy_above_hull_meV_per_atom": 0, "magnetic_order": "none"}, "notes_on_the_results": {"notes": ["The free electrons' plasma energy is 5.25 eV (5.4 along a, 3.2 along b and 6.5 along c). The plasmon is given for light polarised along c, where the crystal conducts best. That polarisation's ε₁ first rises through zero at 2.63 eV, but with an ε₂ of 12 that is too damped to count as a plasmon. The lowest zero that is sharp, or has little loss, is the plasmon at 14.71 eV.", "For light polarised along c, the ε₂ of the transitions between bands is already over 1 at 0.3 eV, the lowest energy that is looked at, so no onset is given. A clear window, in which it stays under 1 just above the plasmon, is looked for only where the plasmon lies under 5 eV.", "At 633 nm, by axis, ε is −5.4 + 16i along a, 5.3 + 19i along b and −5.6 + 16i along c. Depending on the polarisation, it reflects 58% along a, 49% along b and 58% along c, a contrast of 9 points.", "The absorption of a small sphere of it in water has no strong, clear peak between 0.5 and 5 eV, but rises to 58 μm² per μm³ by 5 eV. The sphere's plasmon needs ε₁ near −3.5 and a small ε₂.", "From 0.84 eV to 2.79 eV, ε₁ is negative for one polarisation and positive for another, and that is the widest of several such stretches. But to count as hyperbolic it has to be larger in size than ε₂ in both, and no such range is 0.05 eV wide. Within that stretch it comes nearest at 1.74 eV, where ε is −5.7 + 16i along a, 6.3 + 18i along b and −5.6 + 18i along c."]}, "run_times": {"this_property": ["r²SCAN single point with independent-particle optics (6 atoms, 432 k-points, 51 empty bands): 17 min on 4 vCPUs (AMD EPYC)."]}}